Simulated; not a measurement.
{"formula": "Ba2AgAu3Zn4", "space_group": "P-4m2", "property": "Mössbauer parameters", "of": {"nucleus": "197Au"}, "method": {"name": "r²SCAN", "program": "dft", "known_error": "Those of linear gold(I) were 11 to 38% too small, and those of square-planar gold(III) up to 1.9 mm/s off, most of all where the measured one is near zero."}, "notes": ["Spin–orbit coupling is left out, which can move the gradients at and beside Au. In our tests it moved some heavy elements' by next to nothing, and Bi's in Bi₂Se₃ by over half.", "The line was fitted to shifts from −1.47 to +2.45 mm/s, so one outside that range may be further off."], "caution": "Some of these results are doubtful; see the notes after them.", "structure": {"cell": {"a": 4.723, "c": 10.179}, "sites": [["Ba", "2g", 0, 0.5, 0.2491], ["Ag", "1a", 0, 0, 0], ["Au", "1b", 0.5, 0.5, 0], ["Au", "2g", 0, 0.5, 0.6206], ["Zn", "1c", 0.5, 0.5, 0.5], ["Zn", "1d", 0, 0, 0.5], ["Zn", "2g", 0, 0.5, 0.8807]], "relaxed_in": "r²SCAN", "starting_structure": "a calculated one from the Alexandria database"}, "values": {"sites": {"Au1": {"isomer_shift_mm_per_s": null, "quadrupole_splitting_mm_per_s": 2.53, "Vzz_1e21_V_per_m2": 23.8, "asymmetry": 0, "Vzz_axis": "along c"}, "Au2": {"isomer_shift_mm_per_s": null, "quadrupole_splitting_mm_per_s": -0.68, "Vzz_1e21_V_per_m2": -6.43, "asymmetry": 0.12, "Vzz_axis": "along c (towards a neighbouring Zn)"}}}, "ground_state": {"method": "r²SCAN", "program": "dft", "energy_above_hull_meV_per_atom": 18, "magnetic_order": "none"}, "notes_on_the_results": {"notes": ["The parameters are for atoms at rest. Velocities are for the γ ray of 77.3 keV. The splitting has the sign of eQVzz, for the ground level's tabulated quadrupole moment Q of +547 mb (Stone, IAEA, INDC(NDS)-0833, 2021). A site's number counts its element's sites in the structure's order.", "At Au1 the isomer shift comes out as +4.97 mm/s.", "At Au2 the isomer shift comes out as +5.09 mm/s.", "At Au2, a coarser mesh of k-points changes the quadrupole splitting by 0.04 mm/s.", "By Löwdin's projections in the DFT code, Au1's d orbitals hold 9.76 electrons, and dxy + dx²−y² − (dxz + dyz)/2 − dz² is 0.00, with z along the axis of Vzz; Au2's d orbitals hold 9.76 electrons, and dxy + dx²−y² − (dxz + dyz)/2 − dz² is −0.01, with z along the axis of Vzz. These counts move charge from anions to cations, so they compare only between sites with like neighbours, and to about 0.03 electron. A positive imbalance makes Vzz more positive, but uneven p orbitals, which aren't counted, often outweigh it.", "The isomer shift is against a source in Pt, from the density at the nucleus by a straight line that is fitted to the measured shifts of 12 sites. It misses those by nearly a fifth of their range, so the shift isn't given as a value."]}, "run_times": {"this_property": ["r²SCAN single point with electric field gradients (10 atoms, 1,728 k-points): 4.6 min on 4 vCPUs (Intel Xeon).", "r²SCAN single point with electric field gradients on a coarser k-mesh as a check (10 atoms, 800 k-points): 77 s on 4 vCPUs (Intel Xeon).", "r²SCAN single point (10 atoms, 384 k-points): 57 s on 4 vCPUs (AMD EPYC).", "Together these used 27 vCPU-minutes."]}}